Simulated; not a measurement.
{"formula": "Sr3Ga3N5", "space_group": "P-1", "property": "surface energy and band edges", "of": {"face": "(1 0 -1)", "termination": "Sr, with Ga at 0.25 Å beneath it as cut"}, "method": {"name": "r²SCAN on a slab, with HSE06 for the band edges that are marked so", "program": "dft", "known_error": "In our tests on ten faces, ionisation energies were on average 0.4 eV off in HSE06 and 0.8 in r²SCAN, and up to 1.1 and 1.7 too low (MgO), and seven faces' affinities 0.3 and 0.4 eV off on average, and up to 0.9 and 1.2; the surface energy is untested."}, "notes": ["The band edges are the crystal's own, and leave out the face's states in the gap.", "The cut breaks 15.9 Sr–N (2.53 to 3.09 Å) and 3.2 Ga–N (2.04 Å) bonds per nm², for the two new faces together.", "The slab is bare and stoichiometric. A learned potential (PET-OMat) chose its cut and starting positions, from which r²SCAN relaxed it, with its middle held. A reconstruction may have been missed.", "The remaining notes are on the crystal's structure and ground state.", "The gap in r²SCAN is typically 20 to 30% too narrow, by our tests."], "caution": "Some of these results are doubtful; see the notes after them.", "values": {"surface_energy_J_per_m2": 0.87, "ionisation_energy_eV": 2.72, "electron_affinity_eV": 0.82, "ionisation_energy_hse06_eV": 3.07, "electron_affinity_hse06_eV": 0.51, "gap_at_face_eV": 1.34, "empty_surface_states_below_conduction_bottom_eV": 0.56, "tensile_surface_stress_averaged_over_directions_N_per_m": 1.8, "outer_atoms_move_out_from_slab_middle_A": {"Sr": -0.14}}, "structure": {"cell": {"a": 5.932, "b": 7.212, "c": 8.684, "alpha": 108.36, "beta": 103.6, "gamma": 95.27}, "sites": [["Sr", "2i", 0.1564, 0.1548, 0.2025], ["Sr", "2i", 0.1682, 0.3623, 0.8733], ["Sr", "2i", 0.3184, 0.911, 0.6087], ["Ga", "2i", 0.2088, 0.455, 0.5686], ["Ga", "2i", 0.3776, 0.6212, 0.2845], ["Ga", "2i", 0.4088, 0.8159, 0.973], ["N", "2i", 0.1139, 0.5525, 0.3816], ["N", "2i", 0.2459, 0.723, 0.11], ["N", "2i", 0.2658, 0.0267, 0.9061], ["N", "2i", 0.3389, 0.2131, 0.5272], ["N", "2i", 0.4553, 0.6095, 0.7771]], "relaxed_in": "r²SCAN", "starting_structure": "a measured one from the Crystallography Open Database", "slab": {"atoms": 66, "thickness_A": 16.1, "surface_cell": {"a": 7.21, "b": 9.29, "gamma": 110.7}}}, "ground_state": {"method": "r²SCAN", "program": "dft", "energy_above_hull_meV_per_atom": 0, "magnetic_order": "none"}, "notes_on_the_results": {"notes": ["The lowest of the face's empty states lies only 1.38 eV under the vacuum level, and so may reach well outside the face."]}, "run_times": {"this_property": ["The learned potential PET-OMat, first guess at the structure, which DFT may not use (22 atoms): 14 s on 4 vCPUs (AMD EPYC).", "The learned potential PET-OMat, screening and relaxations of candidate slabs, 3 runs (at most 128 atoms): from 1.7 min (1 face) to 8.7 min (17 faces) on 16 vCPUs, summing to 12 min.", "r²SCAN relaxation in a fixed cell, 2 runs (44 atoms, 6 k-points, cell with vacuum, 6 steps): 37 to 46 s each on 4 vCPUs.", "r²SCAN single point, 4 runs: from 17 s (22 atoms, 45 k-points) to 57 s (44 atoms, 9 k-points, cell with vacuum) on 4 vCPUs, summing to 2.3 min.", "r²SCAN relaxation in a fixed cell, 4 runs (6 k-points, cell with vacuum): from 23 s (44 atoms, 7 steps) to 33 s (66 atoms, 6 steps) on 16 vCPUs (AMD EPYC), summing to 1.9 min.", "r²SCAN single point, 8 runs: from 10 s (44 atoms, 4 k-points, cell with vacuum) to 32 s (66 atoms, 12 k-points, cell with vacuum) on 16 vCPUs (AMD EPYC), summing to 2.5 min.", "r²SCAN single point with band energies, 3 runs (66 atoms, cell with vacuum): from 59 s (9 k-points, bands at 17 k-points) to 72 s (12 k-points, bands at 29 k-points) on 16 vCPUs (AMD EPYC), summing to 3.3 min.", "r²SCAN single point with band energies, 2 runs (22 atoms, 36 k-points, bands at 1 k-point): 16 to 17 s each on 4 vCPUs (AMD EPYC).", "HSE06 single point, 4 runs: from 32 s (22 atoms, 36 k-points) to 85 s (44 atoms, 6 k-points, cell with vacuum) on 16 vCPUs (AMD EPYC), summing to 3.6 min.", "Together these used 6.6 vCPU-hours.", "These runs were for 3 cuts of its faces together."]}}